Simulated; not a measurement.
{"formula": "NbV2C", "space_group": "Cmcm", "property": "relaxed structure and formation energy", "method": {"name": "r²SCAN", "program": "dft", "known_error": "On alloys and other crystals with few anions or none in our tests, it missed measured formation enthalpies by 0.05 eV per atom and volumes by 1.5% on average. Its competing phases and elements may have used any of our builds. Put on one zero, their energies agreed within 0.13 meV per atom in nine of ten, but about one magnetic run in fifty ended in another state."}, "notes": ["A learned potential took the relaxation's first steps, and DFT finished it. No distortion of lower symmetry was looked for, except any that an order of spins or orbitals brings, so the crystal may be unstable against one.", "The hull is built from a list of measured and predicted phases of these elements, in the same method. Most of those were relaxed by a learned potential and then loosely by DFT, which in a few left the potential's cell as it was.", "In our tests the cohesive energies of 22 transition metals missed by 0.4 eV per atom on average, and a compound carries its elements' errors in proportion.", "The states at the Fermi level are averaged over about 0.1 eV.", "The formation energy is relative to bcc Nb, bcc V and graphite.", "Our list of phases has no other structure of this formula, so none was compared."], "values": {"formation_energy_eV_per_atom": -0.422, "energy_above_hull_meV_per_atom": 27, "cohesive_energy_eV_per_atom": 6.27, "band_gap_eV": 0.0, "states_at_fermi_level_per_eV_per_atom": 0.43, "unenhanced_sommerfeld_coefficient_mJ_per_K2_per_mol_of_atoms": 1.01, "density_g_per_cm3": 7.25, "volume_Å3_per_atom": 11.84, "magnetic_order": "none", "dimensions_of_bonding": 3, "is_polar": false, "nearest_neighbours_Å": {"V–C": 2.18, "Nb–C": 2.46}, "neighbours": {"Nb": "3 C (2 at 2.46 and 1 at 2.52 Å), 10 V (4 at 2.70, 4 at 2.81 and 2 at 2.98 Å) and 2 Nb at 3.09 Å", "V": "3 C (2 at 2.18 and 1 at 2.31 Å), 6 V at 2.40 to 3.09 Å and 5 Nb (2 at 2.70, 2 at 2.81 and 1 at 2.98 Å)", "C": "6 V (4 at 2.18 and 2 at 2.31 Å) and 3 Nb (2 at 2.46 and 1 at 2.52 Å)"}, "lowest_mixture_of_other_formulas": [{"formula": "V2C", "space_group": "Pnma", "share_of_atoms": 0.5, "formation_energy_eV_per_atom": -0.572, "structure_is_by_analogy": true}, {"formula": "Nb2C", "space_group": "Pnma", "share_of_atoms": 0.25, "formation_energy_eV_per_atom": -0.591, "structure_is_from": "the Materials Project"}, {"formula": "NbV2", "space_group": "P6_3/mmc", "share_of_atoms": 0.25, "formation_energy_eV_per_atom": -0.063, "structure_is_by_analogy": true}], "energy_above_that_mixture_meV_per_atom": 27}, "structure": {"cell": {"a": 3.088, "b": 8.873, "c": 6.915}, "sites": [["Nb", "4c", 0, 0.0431, 0.25], ["V", "8f", 0, 0.3434, 0.0568], ["C", "4c", 0, 0.7588, 0.25]], "relaxed_in": "r²SCAN", "before_relaxation": {"source": "a calculated one from the Alexandria database", "space_group": "Cmcm", "cell": {"a": 3.107, "b": 8.925, "c": 6.946}, "sites": [["Nb", "4c", 0, 0.0441, 0.25], ["V", "8f", 0, 0.3439, 0.0571], ["C", "4c", 0, 0.7599, 0.25]]}}, "notes_on_the_results": {"notes": ["Through its 3 C, Nb shares edges with 2 V, and corners with 6 Nb (Nb–C–Nb 78 to 141°) and 14 V. Through its 3 C, V shares edges with 1 Nb and 3 V, and corners with 7 Nb and 9 V (V–C–V 90 to 140°).", "The V₂C in the mixture lies 9 meV per atom below a measured form, which is in space group Pbcn (COD 1533881).", "No lower state came from starting with parallel or opposed spins."]}, "run_times": {"relaxation_and_ground_state": ["The learned potential PET-OMat, first guess at the structure, which DFT may not use (8 atoms): 10 s on 4 vCPUs (AMD EPYC).", "r²SCAN single point, 8 runs (8 atoms): from 5 s (400 k-points, light settings) to 18 s (400 k-points, spin-polarised, light settings) on 4 vCPUs (AMD EPYC), summing to 1.8 min.", "r²SCAN single point, 2 runs (16 atoms, 200 k-points, spin-polarised, light settings): 7 to 12 s each on 16 vCPUs (AMD EPYC).", "r²SCAN relaxation, 2 runs (8 atoms): 8 s (432 k-points, 7 steps) and 10 s (960 k-points, 4 steps) on 16 vCPUs (AMD EPYC).", "r²SCAN single point with band energies (8 atoms, 432 k-points, bands at 360 k-points): 9 s on 16 vCPUs (AMD EPYC).", "Together these used 20 vCPU-minutes."]}}